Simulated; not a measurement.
{"formula": "Cu2CdGeS4", "space_group": "Pmn2_1", "property": "relaxed structure and ground state", "method": {"name": "revPBE+D3", "program": "dft", "in_general": "The crystal is relaxed with density functional theory in a plane-wave PAW code, using revPBE+D3, with spin. That is revPBE, a GGA functional, with the D3(BJ) correction for dispersion forces. DFT starts from a learned potential's guess (PET-MAD or PET-OMat) where that lies near the starting structure, and from the starting structure too where the guess goes far. A few collinear magnetic orders are tried wherever a moment survives, and the relaxation keeps the starting symmetry unless such an order lowers it. All this is at 0 K, for perfectly ordered crystals, without zero-point energy, spin–orbit coupling or a Hubbard U."}, "structure": {"cell": {"a": 7.627, "b": 6.458, "c": 6.258}, "sites": [["Cu", "4b", 0.249, 0.1724, 0], ["Cd", "2a", 0, 0.3432, 0.499], ["Ge", "2a", 0, 0.677, 0.9945], ["S", "2a", 0, 0.341, 0.9011], ["S", "2a", 0, 0.7066, 0.3524], ["S", "4b", 0.2322, 0.8459, 0.8603]], "relaxed_in": "revPBE+D3", "starting_structure": "a measured one from the Crystallography Open Database", "before_relaxation": {"space_group": "Pmn2_1", "cell": {"a": 7.692, "b": 6.555, "c": 6.299}, "sites": [["Cu", "4b", 0.248, 0.176, 0], ["Cd", "2a", 0, 0.348, 0.495], ["Ge", "2a", 0, 0.679, 0.99], ["S", "2a", 0, 0.351, 0.894], ["S", "2a", 0, 0.699, 0.338], ["S", "4b", 0.226, 0.844, 0.859]]}}, "values": {"volume_Å3_per_atom": 19.27, "density_g_per_cm3": 4.74, "formation_energy_eV_per_atom": -0.39, "band_gap_eV": 0.6, "least_direct_gap_eV": 0.6, "magnetic_order": "none"}, "measured": ["Measured at an unlisted temperature: a = 7.692 Å, b = 6.555 Å and c = 6.299 Å (Parthé et al., Acta Crystallographica B 25, 1164, 1969; COD 2107119). The relaxed volume is 3.0% smaller. In the measured cell, the relaxed fractional coordinates put every atom within 0.09 Å of its measured place."], "notes_on_the_results": {"notes": ["Relaxed Cu₂CdGeS₄: space group Pmn2_1, 16 atoms in the primitive cell, 19.27 Å³ per atom, 4.74 g/cm³", "Neighbours: Cu has 4 S (2 at 2.26, 1 at 2.28 and 1 at 2.29 Å) [CuS₄ tetrahedron, angles 102 to 115°]. Cd has 4 S (2 at 2.52 and 2 at 2.53 Å) [CdS₄ tetrahedron]. Ge has 4 S (2 at 2.24 and 2 at 2.25 Å) [GeS₄ tetrahedron, angles 104 to 112°]. S1 has 1 Ge at 2.25 Å, 2 Cu at 2.28 Å and 1 Cd at 2.52 Å. S2 has 1 Ge at 2.25 Å, 2 Cu at 2.26 Å and 1 Cd at 2.52 Å. S3 has 1 Ge at 2.24 Å, 2 Cu at 2.26 and 2.29 Å and 1 Cd at 2.53 Å. The shortest Cu–Cd distance is 3.67 Å, Cu–Ge 3.72 Å, Cd–Ge 3.78 Å and Cu–Cu 3.80 Å.", "Formation energy: −0.390 eV per atom, from fcc Cu (space group Fm-3m), hcp Cd (space group P6_3/mmc), Ge (space group Fd-3m) and orthorhombic S₈ (space group Fddd).", "Magnetism: no moments survive from a start with parallel spins.", "Band gap (revPBE+D3): 0.60 eV, direct, at Γ."]}, "run_times": {"this_calculation": ["revPBE+D3 single point, 3 runs (16 atoms): from 14 s (36 k-points, spin-polarised) to 32 s (192 k-points) on 4 vCPUs (AMD EPYC), summing to 63 s.", "revPBE+D3 relaxation (16 atoms, 72 k-points, 5 steps): 19 s on 4 vCPUs (AMD EPYC).", "revPBE+D3 single point with band energies (16 atoms, 72 k-points, bands at 95 k-points): 52 s on 16 vCPUs (Intel Xeon).", "revPBE+D3 single point with band energies (16 atoms, 72 k-points, bands at 4 k-points): 23 s on 4 vCPUs (AMD EPYC).", "s-dftd3, D3 dispersion energies at several volumes (16 atoms): 1 s on 4 vCPUs (AMD EPYC).", "Together these used 21 vCPU-minutes."]}}